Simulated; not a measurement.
{"material": "amorphous Ta₄₀Si₃₉Hf₂₁ oxide", "family": "amorphous high-κ oxides", "design": {"base": "Hf", "second": "Si", "second_percent": 39, "third": "Ta", "third_percent": 40, "fourth": null, "fourth_percent": 0, "nitrogen": 0}, "nominal_atomic_percent": {"Hf": 6.56, "O": 68.75, "Si": 12.19, "Ta": 12.5}, "method": "One cell of this glass, which learned potentials quenched from the melt and DFT then relaxed. One cell's values scatter about the glass's. Springs kept the hot anions from pairing. So fast a quench leaves more disorder than a real glass has, and the composition may really crystallise or unmix. VASP then calculated the cells in r²SCAN+rVV10 at one k-point, without spin. A cell counts as relaxed if no force is over 0.15 eV/Å. A learned potential proposes how the ions follow a strain or a field, and directions in which it slides are pinned. That can leave one cell's modulus a fifth too high. The moduli are Voigt's averages, an upper bound. Neighbours are counted within 1.32 times the cation's usual distance to its three nearest anions, and their means are over the cations. The mean bond length averages each kind of bond's median. The formation energy is from the elements' crystals and molecules, whose runs had their own cutoff and k-meshes, with no correction. The electrons' responses are plain r²SCAN's. The spectrum is of independent electrons on a finer mesh, with the empty bands raised by HSE06's shift. Tauc's line is fitted where α is 30,000 to 200,000 per cm, and no gap is given where it ends well below the cells' lowest transitions. The index is at 633 nm, from ε∞ in a finite field, with that spectrum's dispersion.", "check_against_measurements": {"summary": "Against measurements on dense films and bulk glasses of oxides and oxynitrides, this method's mean error, and its root-mean-square error in a change, were: density 1% low and 5% (45 cases); Young's modulus 18% low and 21% (29 cases); index 1% high and 3% (34 cases); dielectric constant κ 3% low and 37% (76 cases); Tauc gap 13% low and 23% (31 cases, and 1 with no value). Over amorphous materials of all sorts, they were 1% high and 2% for 50 bond lengths, and 1% high and 13% for 53 coordination numbers. No formation energy or thermal conductivity was compared.", "properties": {"density": {"bar": "met", "least_change_taken_as_resolved": "12%"}, "Young's modulus": {"bar": "missed, with an error in a change of 21% (23% among films), against a bar of 11% and 64% for predicting no change", "least_change_taken_as_resolved": "26%"}, "refractive index": {"bar": "missed, with an error in a change of 4.1% among films, against a bar of 3.5% and 19% for predicting no change", "least_change_taken_as_resolved": "7%"}, "dielectric constant κ": {"bar": "missed, with an error in a change of 37% (45% among films), against a bar of 15% and 90% for predicting no change", "least_change_taken_as_resolved": "57%"}, "Tauc gap": {"bar": "missed, with an error in a change of 23%, against a bar of 9% and 39% for predicting no change", "least_change_taken_as_resolved": "26%"}, "mean bond length": {"bar": "missed, with an error in a change of 2.7% among films, against a bar of 2% and 22% for predicting no change", "least_change_taken_as_resolved": "4%"}, "mean coordination number": {"bar": "missed, with an error in a change of 13% (15% among films), against a bar of 10% and 69% for predicting no change", "least_change_taken_as_resolved": "17%"}}}, "atoms_in_the_cell": {"Hf": 6, "O": 66, "Si": 12, "Ta": 12}, "density_g_per_cm3": 5.733, "youngs_modulus_gpa": 77.367, "mean_coordination": 4.967, "mean_bond_length_angstrom": 1.867, "formation_energy_ev_per_atom": -3.118, "static_dielectric_constant": 10.772, "refractive_index": 1.843, "tauc_gap_ev": 5.168, "bulk_modulus_gpa": 59.683, "shear_modulus_gpa": 30.129, "electronic_dielectric_constant": 3.298, "hse06_gap_between_levels_at_gamma_ev": 4.901, "failures": [], "structure_from_the_learned_potential": {"cubic_cell_side_angstrom": 11.084, "positions_angstrom": {"Hf": [[1.564, 3.522, 9.868], [1.013, 6.584, 0.22], [4.275, 3.016, 5.71], [0.124, 10.217, 4.409], [8.56, 3.498, 9.63], [8.778, 2.831, 6.352]], "O": [[7.592, 10.499, 9.306], [4.418, 4.987, 6.599], [5.816, 10.691, 7.179], [1.208, 10.862, 9.74], [4.818, 1.843, 4.245], [9.924, 0.429, 3.538], [5.362, 5.701, 8.932], [6.094, 10.541, 0.345], [3.822, 10.838, 5.206], [8.773, 9.11, 0.032], [8.233, 9.993, 2.109], [3.115, 4.275, 8.912], [9.438, 9.942, 5.593], [0.139, 6.561, 7.212], [3.962, 8.903, 6.809], [0.479, 2.084, 1.627], [4.362, 10.686, 2.276], [6.967, 7.503, 9.913], [7.595, 1.718, 10.115], [10.839, 3.218, 5.456], [4.815, 8.454, 0.978], [9.48, 6.982, 9.153], [7.934, 0.913, 6.749], [1.29, 3.919, 3.306], [0.753, 8.322, 5.5], [7.544, 3.008, 7.992], [1.741, 11.033, 3.597], [0.532, 5.763, 4.846], [0.585, 5.5, 9.598], [9.092, 3.092, 1.538], [10.397, 6.84, 1.156], [2.377, 2.591, 5.806], [9.782, 4.568, 3.53], [3.531, 10.388, 10.846], [2.974, 6.908, 5.272], [8.176, 7.255, 2.853], [1.445, 8.976, 8.031], [10.62, 8.894, 2.944], [8.295, 2.381, 4.124], [9.673, 0.704, 0.429], [4.957, 1.105, 9.451], [4.561, 6.766, 2.898], [6.327, 6.634, 5.06], [7.383, 4.665, 3.085], [5.372, 2.199, 7.128], [3.262, 0.14, 7.758], [0.853, 8.312, 10.447], [2.639, 2.086, 10.72], [3.005, 6.654, 8.055], [7.461, 4.919, 10.358], [10.474, 3.001, 10.45], [7.364, 1.191, 1.771], [8.195, 4.654, 5.717], [5.361, 6.014, 0.447], [6.971, 10.515, 4.526], [4.309, 4.377, 4.155], [1.598, 2.063, 8.429], [9.677, 4.54, 8.208], [2.937, 2.196, 2.376], [10.111, 9.513, 8.86], [7.741, 8.66, 7.374], [10.182, 2.05, 7.506], [1.638, 4.258, 0.748], [2.808, 6.766, 0.957], [0.715, 0.189, 6.1], [9.374, 7.063, 5.246]], "Si": [[4.253, 10.521, 6.703], [10.467, 5.904, 8.511], [8.562, 3.569, 2.995], [6.306, 6.051, 10.205], [0.566, 9.448, 9.322], [10.916, 6.974, 5.644], [10.226, 2.165, 0.769], [4.015, 5.356, 8.143], [4.362, 6.961, 1.299], [0.124, 4.32, 4.297], [1.691, 3.116, 1.956], [4.674, 10.026, 0.831]], "Ta": [[4.518, 6.092, 4.636], [2.943, 0.616, 9.612], [7.893, 11.034, 0.164], [7.769, 10.191, 6.227], [8.395, 8.602, 9.179], [0.818, 1.884, 6.709], [3.494, 0.697, 3.492], [8.078, 0.412, 3.28], [7.96, 5.989, 4.427], [9.316, 8.269, 1.826], [6.446, 1.244, 8.387], [2.4, 7.926, 6.845]]}}, "structure_relaxed_by_dft": {"cubic_cell_side_angstrom": 11.032, "positions_angstrom": {"Hf": [[1.537, 3.505, 9.809], [0.999, 6.523, 0.236], [4.289, 3.01, 5.658], [0.136, 10.203, 4.307], [8.534, 3.473, 9.632], [8.746, 2.837, 6.366]], "O": [[7.55, 10.459, 9.253], [4.389, 4.965, 6.561], [5.776, 10.643, 7.188], [1.158, 10.831, 9.733], [4.905, 1.843, 4.209], [9.955, 0.486, 3.388], [5.373, 5.623, 8.89], [6.067, 10.522, 0.34], [3.823, 10.825, 5.189], [8.736, 9.051, 0.017], [8.199, 9.916, 2.116], [3.093, 4.248, 8.858], [9.299, 10.01, 5.384], [0.162, 6.519, 7.16], [3.955, 8.848, 6.746], [0.543, 2.073, 1.609], [4.355, 10.619, 2.28], [6.914, 7.471, 9.874], [7.562, 1.707, 10.111], [10.83, 3.224, 5.46], [4.842, 8.408, 0.946], [9.399, 6.931, 9.051], [7.867, 0.935, 6.728], [1.298, 3.91, 3.288], [0.722, 8.333, 5.478], [7.507, 3.0, 8.005], [1.764, 11.025, 3.547], [0.518, 5.777, 4.785], [0.571, 5.474, 9.547], [9.076, 3.051, 1.553], [10.319, 6.705, 1.165], [2.408, 2.483, 5.698], [9.725, 4.539, 3.535], [3.496, 10.321, 10.804], [2.9, 6.857, 5.262], [8.119, 7.206, 2.836], [1.442, 8.934, 8.041], [10.595, 8.828, 2.888], [8.285, 2.347, 4.163], [9.663, 0.663, 0.439], [4.903, 1.12, 9.427], [4.529, 6.775, 2.9], [6.276, 6.64, 5.067], [7.328, 4.614, 3.092], [5.352, 2.196, 7.099], [3.208, 0.117, 7.734], [0.76, 8.267, 10.437], [2.607, 2.096, 10.698], [3.023, 6.647, 8.049], [7.468, 4.91, 10.361], [10.444, 2.964, 10.413], [7.361, 1.173, 1.815], [8.131, 4.639, 5.722], [5.321, 5.954, 0.459], [6.824, 10.481, 4.504], [4.302, 4.368, 4.103], [1.61, 2.057, 8.377], [9.651, 4.469, 8.149], [3.004, 2.243, 2.357], [10.036, 9.475, 8.785], [7.699, 8.609, 7.286], [10.148, 1.983, 7.473], [1.639, 4.285, 0.733], [2.786, 6.78, 0.962], [0.703, 0.139, 6.048], [9.302, 7.053, 5.235]], "Si": [[4.219, 10.47, 6.686], [10.413, 5.86, 8.445], [8.518, 3.525, 3.007], [6.282, 6.007, 10.178], [0.528, 9.411, 9.305], [10.854, 6.974, 5.602], [10.215, 2.123, 0.794], [4.006, 5.333, 8.112], [4.346, 6.935, 1.299], [0.133, 4.315, 4.277], [1.733, 3.131, 1.934], [4.658, 9.975, 0.828]], "Ta": [[4.474, 6.079, 4.633], [2.91, 0.619, 9.588], [7.874, 10.968, 0.188], [7.664, 10.172, 6.173], [8.325, 8.56, 9.096], [0.832, 1.837, 6.654], [3.525, 0.735, 3.477], [8.075, 0.376, 3.311], [7.894, 5.965, 4.416], [9.274, 8.186, 1.787], [6.416, 1.245, 8.382], [2.37, 7.895, 6.825]]}}, "run_times": ["melt and quench on the learned potential PET-MAD-S 1.6 (with VASP's single points, to correct its pressure), 5 runs (96 to 99 atoms): 6,826 to 10,394 s each on 4 vCPUs (AMD EPYC).", "r²SCAN+rVV10 relaxation in VASP, 6 runs (96 to 103 atoms): 428 to 1,414 s each on 16 vCPUs (AMD EPYC, Intel Xeon).", "r²SCAN response to a field in VASP, 4 runs (96 to 99 atoms): 1,934 to 4,274 s each on 16 vCPUs (AMD EPYC, Intel Xeon).", "r²SCAN response to a field in VASP (again, by damped steps, as the Born charges had missed their sum rule), 3 runs (96 to 99 atoms): 1,970 to 4,574 s each on 16 vCPUs (AMD EPYC, Intel Xeon).", "r²SCAN+rVV10 force constants in VASP, 4 runs (96 to 99 atoms): 623 to 1,559 s each on 16 vCPUs (AMD EPYC, Intel Xeon).", "r²SCAN+rVV10 elastic constants in VASP, 6 runs (96 to 103 atoms): 869 to 1,999 s each on 16 vCPUs (AMD EPYC).", "HSE06 levels in VASP, 4 runs (96 to 99 atoms): 191 to 237 s each on 16 vCPUs (AMD EPYC).", "r²SCAN optical spectrum in VASP, 4 runs (96 to 99 atoms): 539 to 787 s each on 16 vCPUs (AMD EPYC, Intel Xeon).", "melt and quench on the learned potential PET-MAD-S 1.6 (103 atoms): 5,336 s on 4 vCPUs (AMD EPYC)."]}